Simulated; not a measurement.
{"formula": "ScPd3", "space_group": "Pm-3m", "property": "plasma frequency and Fermi velocity", "method": {"name": "r²SCAN", "program": "The DFT code and BoltzTraP2 26.3.1", "known_error": "In our tests on 28 metals, its plasma frequencies missed the measured ones by 13% in the median and were mostly too high, most of all in the magnets Fe and FeSn, at 1.7 and 2.6 times the measured."}, "notes": ["BoltzTraP2 interpolated the bands from 140 irreducible k-points. The sums over the Fermi surface are at 300 K, without spin–orbit coupling. The plasma frequency is Drude's, unscreened. All electrons are taken to have one mean free path λ, which isn't calculated. Correlations that make electrons heavier are left out."], "values": {"plasma_frequency_eV": 4.72, "rms_fermi_velocity_1e5_m_per_s": 4.69, "resistivity_times_mean_free_path_1e-16_ohm_m2": 12.0}, "structure": {"cell": {"a": 3.974}, "sites": [["Sc", "1a", 0, 0, 0], ["Pd", "3c", 0, 0.5, 0.5]], "relaxed_in": "r²SCAN", "starting_structure": "a measured one from the Crystallography Open Database"}, "ground_state": {"method": "r²SCAN", "program": "dft", "energy_above_hull_meV_per_atom": 0, "magnetic_order": "none"}, "run_times": {"this_property": ["r²SCAN single point with band energies, 3 runs (4 atoms, 686 k-points): from 4 s (bands at 60 k-points) to 5 s (bands at 320 k-points) on 4 vCPUs (AMD EPYC), summing to 14 s.", "BoltzTraP2, band interpolation and Boltzmann transport, 2 runs (4 atoms, 5 bands): 10 s (60 irreducible k-points) and 12 s (140 irreducible k-points) on 4 vCPUs (Intel Xeon).", "Together these used 2.4 vCPU-minutes."]}}